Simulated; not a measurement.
{"series": "dissociative adsorption, as the crystal changes (reaction: AsH₃(g) → AsH₂* + H*; face: (001)-2×1; cover of the other sites: Cl; site: the two atoms of one dimer)", "what_changes": "the crystal", "about": "These values are gathered from the members' own records, and the series may have further members that aren't given here. A pair of members is compared in the methods that have both. The methods disagree on it if two put it in opposite orders, each by more than any stated margin, and it's otherwise too close to tell if one is within that margin. Signs are counted likewise. A percentage is null where the mean size is within the margin. Agreement between methods doesn't show that they're right.", "quantities": [{"quantity": "the barrier from the lowest earlier minimum on the surface to the saddle, in eV", "methods_and_checks": ["Plane-wave PAW DFT on slabs in the DFT code, with no zero-point terms. A learned potential proposed the structures, r²SCAN+rVV10 converged them, and any other method is a single point on those. This sort of step missed our check against measurements. Against 3 measured activation energies of hydrides' and HCl's sticking on Si(001) and Ge(001), with zero-point terms added and the lowest of our mechanisms for each, r²SCAN+rVV10 was off by 0.33 eV on average (98% of their mean size), and too low in each. On the same structures the error was 0.26 eV (77%) in HSE06-D3(BJ), 0.21 eV (62%) in rev-vdW-DF2, 0.19 eV (57%) in RPBE. An apparent activation energy of sticking is only a rough measure of the saddle's energy from the gas. RPBE has no dispersion term, so can put a state that dispersion binds, as it does a large adsorbed molecule, far too high. The methods' agreement is therefore also counted without it. A value “on a cluster” is a hybrid's on the slab, corrected to the named method on a cluster that is cut from it, and so isn't independent of that hybrid's."], "members": [{"member": "Ge, at the two atoms of one dimer (bare Ge and bare Ge)", "r²SCAN+rVV10": 0.83, "HSE06-D3(BJ)": 0.93, "rev-vdW-DF2": 0.89, "RPBE": 0.86, "ωB97M-V on a cluster": 1.2}, {"member": "Si, at the two atoms of one dimer (bare Si and bare Si)", "r²SCAN+rVV10": 0.53, "CCSD(T) on a cluster": 0.72, "HSE06-D3(BJ)": 0.59, "rev-vdW-DF2": 0.52, "RPBE": 0.5, "ωB97M-V on a cluster": 0.82}], "agreement": {"margin": 0.03, "all methods but RPBE and ωB97M-V on a cluster and CCSD(T) on a cluster": {"on_each_member's_sign": {"agree": 2, "disagree": 0}, "on_each_pair's_order": {"agree": 1, "disagree": 0}}, "all methods": {"on_each_member's_sign": {"agree": 2, "disagree": 0}, "on_each_pair's_order": {"agree": 1, "disagree": 0}}, "HSE06-D3(BJ) against r²SCAN+rVV10": {"on_each_member's_sign": {"agree": 2, "disagree": 0}, "on_each_pair's_order": {"agree": 1, "disagree": 0}, "mean_difference": 0.08, "mean_absolute_difference_as_percent_of_the_mean_size": 11.8, "mean_absolute_difference_in_changes_between_members_as_percent_of_their_mean_size": 13.3}, "rev-vdW-DF2 against r²SCAN+rVV10": {"on_each_member's_sign": {"agree": 2, "disagree": 0}, "on_each_pair's_order": {"agree": 1, "disagree": 0}, "mean_difference": 0.025, "mean_absolute_difference_as_percent_of_the_mean_size": 5.1, "mean_absolute_difference_in_changes_between_members_as_percent_of_their_mean_size": 23.3}, "RPBE against r²SCAN+rVV10": {"on_each_member's_sign": {"agree": 2, "disagree": 0}, "on_each_pair's_order": {"agree": 1, "disagree": 0}, "mean_difference": 0.0, "mean_absolute_difference_as_percent_of_the_mean_size": 4.4, "mean_absolute_difference_in_changes_between_members_as_percent_of_their_mean_size": 20.0}, "ωB97M-V on a cluster against r²SCAN+rVV10": {"on_each_member's_sign": {"agree": 2, "disagree": 0}, "on_each_pair's_order": {"agree": 1, "disagree": 0}, "mean_difference": 0.33, "mean_absolute_difference_as_percent_of_the_mean_size": 48.5, "mean_absolute_difference_in_changes_between_members_as_percent_of_their_mean_size": 26.7}}}, {"quantity": "the largest rise on the whole way from the reactants to the products, any desorption included, in eV", "methods_and_checks": ["Plane-wave PAW DFT on slabs in the DFT code, with no zero-point terms. A learned potential proposed the structures, r²SCAN+rVV10 converged them, and any other method is a single point on those. This sort of step missed our check against measurements. Against 3 measured activation energies of hydrides' and HCl's sticking on Si(001) and Ge(001), with zero-point terms added and the lowest of our mechanisms for each, r²SCAN+rVV10 was off by 0.33 eV on average (98% of their mean size), and too low in each. On the same structures the error was 0.26 eV (77%) in HSE06-D3(BJ), 0.21 eV (62%) in rev-vdW-DF2, 0.19 eV (57%) in RPBE. An apparent activation energy of sticking is only a rough measure of the saddle's energy from the gas. RPBE has no dispersion term, so can put a state that dispersion binds, as it does a large adsorbed molecule, far too high. The methods' agreement is therefore also counted without it. A value “on a cluster” is a hybrid's on the slab, corrected to the named method on a cluster that is cut from it, and so isn't independent of that hybrid's."], "members": [{"member": "Ge, at the two atoms of one dimer (bare Ge and bare Ge)", "r²SCAN+rVV10": 0.83, "HSE06-D3(BJ)": 0.93, "rev-vdW-DF2": 0.89, "RPBE": 0.86, "ωB97M-V on a cluster": 1.2}, {"member": "Si, at the two atoms of one dimer (bare Si and bare Si)", "r²SCAN+rVV10": 0.53, "CCSD(T) on a cluster": 0.72, "HSE06-D3(BJ)": 0.59, "rev-vdW-DF2": 0.52, "RPBE": 0.5, "ωB97M-V on a cluster": 0.82}], "agreement": {"margin": 0.03, "all methods but RPBE and ωB97M-V on a cluster and CCSD(T) on a cluster": {"on_each_member's_sign": {"agree": 2, "disagree": 0}, "on_each_pair's_order": {"agree": 1, "disagree": 0}}, "all methods": {"on_each_member's_sign": {"agree": 2, "disagree": 0}, "on_each_pair's_order": {"agree": 1, "disagree": 0}}, "HSE06-D3(BJ) against r²SCAN+rVV10": {"on_each_member's_sign": {"agree": 2, "disagree": 0}, "on_each_pair's_order": {"agree": 1, "disagree": 0}, "mean_difference": 0.08, "mean_absolute_difference_as_percent_of_the_mean_size": 11.8, "mean_absolute_difference_in_changes_between_members_as_percent_of_their_mean_size": 13.3}, "rev-vdW-DF2 against r²SCAN+rVV10": {"on_each_member's_sign": {"agree": 2, "disagree": 0}, "on_each_pair's_order": {"agree": 1, "disagree": 0}, "mean_difference": 0.025, "mean_absolute_difference_as_percent_of_the_mean_size": 5.1, "mean_absolute_difference_in_changes_between_members_as_percent_of_their_mean_size": 23.3}, "RPBE against r²SCAN+rVV10": {"on_each_member's_sign": {"agree": 2, "disagree": 0}, "on_each_pair's_order": {"agree": 1, "disagree": 0}, "mean_difference": 0.0, "mean_absolute_difference_as_percent_of_the_mean_size": 4.4, "mean_absolute_difference_in_changes_between_members_as_percent_of_their_mean_size": 20.0}, "ωB97M-V on a cluster against r²SCAN+rVV10": {"on_each_member's_sign": {"agree": 2, "disagree": 0}, "on_each_pair's_order": {"agree": 1, "disagree": 0}, "mean_difference": 0.33, "mean_absolute_difference_as_percent_of_the_mean_size": 48.5, "mean_absolute_difference_in_changes_between_members_as_percent_of_their_mean_size": 26.7}}}, {"quantity": "the saddle's energy from the gas, in eV", "methods_and_checks": ["Plane-wave PAW DFT on slabs in the DFT code, with no zero-point terms. A learned potential proposed the structures, r²SCAN+rVV10 converged them, and any other method is a single point on those. This sort of step missed our check against measurements. Against 3 measured activation energies of hydrides' and HCl's sticking on Si(001) and Ge(001), with zero-point terms added and the lowest of our mechanisms for each, r²SCAN+rVV10 was off by 0.33 eV on average (98% of their mean size), and too low in each. On the same structures the error was 0.26 eV (77%) in HSE06-D3(BJ), 0.21 eV (62%) in rev-vdW-DF2, 0.19 eV (57%) in RPBE. An apparent activation energy of sticking is only a rough measure of the saddle's energy from the gas. RPBE has no dispersion term, so can put a state that dispersion binds, as it does a large adsorbed molecule, far too high. The methods' agreement is therefore also counted without it. A value “on a cluster” is a hybrid's on the slab, corrected to the named method on a cluster that is cut from it, and so isn't independent of that hybrid's."], "members": [{"member": "Ge, at the two atoms of one dimer (bare Ge and bare Ge)", "r²SCAN+rVV10": -0.44, "HSE06-D3(BJ)": -0.5, "rev-vdW-DF2": -0.18, "RPBE": 0.31, "ωB97M-V on a cluster": -0.15}, {"member": "Si, at the two atoms of one dimer (bare Si and bare Si)", "r²SCAN+rVV10": -0.64, "CCSD(T) on a cluster": -0.49, "HSE06-D3(BJ)": -0.8, "rev-vdW-DF2": -0.53, "RPBE": -0.01, "ωB97M-V on a cluster": -0.45}], "agreement": {"margin": 0.03, "all methods but RPBE and ωB97M-V on a cluster and CCSD(T) on a cluster": {"on_each_member's_sign": {"agree": 2, "disagree": 0}, "on_each_pair's_order": {"agree": 1, "disagree": 0}}, "all methods": {"on_each_member's_sign": {"agree": 0, "disagree": 1, "too_close_to_tell": 1}, "on_each_pair's_order": {"agree": 1, "disagree": 0}}, "HSE06-D3(BJ) against r²SCAN+rVV10": {"on_each_member's_sign": {"agree": 2, "disagree": 0}, "on_each_pair's_order": {"agree": 1, "disagree": 0}, "mean_difference": -0.11, "mean_absolute_difference_as_percent_of_the_mean_size": 20.4, "mean_absolute_difference_in_changes_between_members_as_percent_of_their_mean_size": 50.0}, "rev-vdW-DF2 against r²SCAN+rVV10": {"on_each_member's_sign": {"agree": 2, "disagree": 0}, "on_each_pair's_order": {"agree": 1, "disagree": 0}, "mean_difference": 0.185, "mean_absolute_difference_as_percent_of_the_mean_size": 34.3, "mean_absolute_difference_in_changes_between_members_as_percent_of_their_mean_size": 75.0}, "RPBE against r²SCAN+rVV10": {"on_each_member's_sign": {"agree": 0, "disagree": 1, "too_close_to_tell": 1}, "on_each_pair's_order": {"agree": 1, "disagree": 0}, "mean_difference": 0.69, "mean_absolute_difference_as_percent_of_the_mean_size": 127.8, "mean_absolute_difference_in_changes_between_members_as_percent_of_their_mean_size": 60.0}, "ωB97M-V on a cluster against r²SCAN+rVV10": {"on_each_member's_sign": {"agree": 2, "disagree": 0}, "on_each_pair's_order": {"agree": 1, "disagree": 0}, "mean_difference": 0.24, "mean_absolute_difference_as_percent_of_the_mean_size": 44.4, "mean_absolute_difference_in_changes_between_members_as_percent_of_their_mean_size": 50.0}}}, {"quantity": "the adsorption energy, in eV", "methods_and_checks": ["Plane-wave PAW DFT on slabs in the DFT code, with no zero-point terms. A learned potential proposed the structures, r²SCAN+rVV10 converged them, and any other method is a single point on those. This sort of step missed our check against measurements. Against 3 measured activation energies of hydrides' and HCl's sticking on Si(001) and Ge(001), with zero-point terms added and the lowest of our mechanisms for each, r²SCAN+rVV10 was off by 0.33 eV on average (98% of their mean size), and too low in each. On the same structures the error was 0.26 eV (77%) in HSE06-D3(BJ), 0.21 eV (62%) in rev-vdW-DF2, 0.19 eV (57%) in RPBE. An apparent activation energy of sticking is only a rough measure of the saddle's energy from the gas. RPBE has no dispersion term, so can put a state that dispersion binds, as it does a large adsorbed molecule, far too high. The methods' agreement is therefore also counted without it. A value “on a cluster” is a hybrid's on the slab, corrected to the named method on a cluster that is cut from it, and so isn't independent of that hybrid's."], "members": [{"member": "Ge, at the two atoms of one dimer (bare Ge and bare Ge)", "r²SCAN+rVV10": -1.27, "HSE06-D3(BJ)": -1.43, "rev-vdW-DF2": -1.08, "RPBE": -0.55, "ωB97M-V on a cluster": -1.35}, {"member": "Si, at the two atoms of one dimer (bare Si and bare Si)", "r²SCAN+rVV10": -1.17, "CCSD(T) on a cluster": -1.21, "HSE06-D3(BJ)": -1.39, "rev-vdW-DF2": -1.05, "RPBE": -0.5, "ωB97M-V on a cluster": -1.27}], "agreement": {"margin": 0.03, "all methods but RPBE and ωB97M-V on a cluster and CCSD(T) on a cluster": {"on_each_member's_sign": {"agree": 2, "disagree": 0}, "on_each_pair's_order": {"agree": 0, "disagree": 0, "too_close_to_tell": 1}}, "all methods": {"on_each_member's_sign": {"agree": 2, "disagree": 0}, "on_each_pair's_order": {"agree": 0, "disagree": 0, "too_close_to_tell": 1}}, "HSE06-D3(BJ) against r²SCAN+rVV10": {"on_each_member's_sign": {"agree": 2, "disagree": 0}, "on_each_pair's_order": {"agree": 1, "disagree": 0}, "mean_difference": -0.19, "mean_absolute_difference_as_percent_of_the_mean_size": 15.6, "mean_absolute_difference_in_changes_between_members_as_percent_of_their_mean_size": 60.0}, "rev-vdW-DF2 against r²SCAN+rVV10": {"on_each_member's_sign": {"agree": 2, "disagree": 0}, "on_each_pair's_order": {"agree": 0, "disagree": 0, "too_close_to_tell": 1}, "mean_difference": 0.155, "mean_absolute_difference_as_percent_of_the_mean_size": 12.7, "mean_absolute_difference_in_changes_between_members_as_percent_of_their_mean_size": 70.0}, "RPBE against r²SCAN+rVV10": {"on_each_member's_sign": {"agree": 2, "disagree": 0}, "on_each_pair's_order": {"agree": 1, "disagree": 0}, "mean_difference": 0.695, "mean_absolute_difference_as_percent_of_the_mean_size": 57.0, "mean_absolute_difference_in_changes_between_members_as_percent_of_their_mean_size": 50.0}, "ωB97M-V on a cluster against r²SCAN+rVV10": {"on_each_member's_sign": {"agree": 2, "disagree": 0}, "on_each_pair's_order": {"agree": 1, "disagree": 0}, "mean_difference": -0.09, "mean_absolute_difference_as_percent_of_the_mean_size": 7.4, "mean_absolute_difference_in_changes_between_members_as_percent_of_their_mean_size": 20.0}}}, {"quantity": "the reaction energy, in eV", "methods_and_checks": ["Plane-wave PAW DFT on slabs in the DFT code, with no zero-point terms. A learned potential proposed the structures, r²SCAN+rVV10 converged them, and any other method is a single point on those. This sort of step missed our check against measurements. Against 3 measured activation energies of hydrides' and HCl's sticking on Si(001) and Ge(001), with zero-point terms added and the lowest of our mechanisms for each, r²SCAN+rVV10 was off by 0.33 eV on average (98% of their mean size), and too low in each. On the same structures the error was 0.26 eV (77%) in HSE06-D3(BJ), 0.21 eV (62%) in rev-vdW-DF2, 0.19 eV (57%) in RPBE. An apparent activation energy of sticking is only a rough measure of the saddle's energy from the gas. RPBE has no dispersion term, so can put a state that dispersion binds, as it does a large adsorbed molecule, far too high. The methods' agreement is therefore also counted without it. A value “on a cluster” is a hybrid's on the slab, corrected to the named method on a cluster that is cut from it, and so isn't independent of that hybrid's."], "members": [{"member": "Ge, at the two atoms of one dimer (bare Ge and bare Ge)", "r²SCAN+rVV10": -1.96, "HSE06-D3(BJ)": -2.06, "rev-vdW-DF2": -1.54, "RPBE": -1.06, "ωB97M-V on a cluster": -2.04}, {"member": "Si, at the two atoms of one dimer (bare Si and bare Si)", "r²SCAN+rVV10": -2.67, "CCSD(T) on a cluster": -2.69, "HSE06-D3(BJ)": -2.76, "rev-vdW-DF2": -2.43, "RPBE": -1.91, "ωB97M-V on a cluster": -2.74}], "agreement": {"margin": 0.03, "all methods but RPBE and ωB97M-V on a cluster and CCSD(T) on a cluster": {"on_each_member's_sign": {"agree": 2, "disagree": 0}, "on_each_pair's_order": {"agree": 1, "disagree": 0}}, "all methods": {"on_each_member's_sign": {"agree": 2, "disagree": 0}, "on_each_pair's_order": {"agree": 1, "disagree": 0}}, "HSE06-D3(BJ) against r²SCAN+rVV10": {"on_each_member's_sign": {"agree": 2, "disagree": 0}, "on_each_pair's_order": {"agree": 1, "disagree": 0}, "mean_difference": -0.095, "mean_absolute_difference_as_percent_of_the_mean_size": 4.1, "mean_absolute_difference_in_changes_between_members_as_percent_of_their_mean_size": 1.4}, "rev-vdW-DF2 against r²SCAN+rVV10": {"on_each_member's_sign": {"agree": 2, "disagree": 0}, "on_each_pair's_order": {"agree": 1, "disagree": 0}, "mean_difference": 0.33, "mean_absolute_difference_as_percent_of_the_mean_size": 14.3, "mean_absolute_difference_in_changes_between_members_as_percent_of_their_mean_size": 25.4}, "RPBE against r²SCAN+rVV10": {"on_each_member's_sign": {"agree": 2, "disagree": 0}, "on_each_pair's_order": {"agree": 1, "disagree": 0}, "mean_difference": 0.83, "mean_absolute_difference_as_percent_of_the_mean_size": 35.9, "mean_absolute_difference_in_changes_between_members_as_percent_of_their_mean_size": 19.7}, "ωB97M-V on a cluster against r²SCAN+rVV10": {"on_each_member's_sign": {"agree": 2, "disagree": 0}, "on_each_pair's_order": {"agree": 1, "disagree": 0}, "mean_difference": -0.075, "mean_absolute_difference_as_percent_of_the_mean_size": 3.2, "mean_absolute_difference_in_changes_between_members_as_percent_of_their_mean_size": 1.4}}}]}